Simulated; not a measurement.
{"formula": "Bi2W2O9", "space_group": "Pbcn", "property": "spontaneous polarisation and its reversal", "method": {"name": "the symmetry of the structure as r²SCAN relaxed it, within 0.03 Å", "program": "dft", "known_error": "A shallow polar well can be lost in this method, as that of SbSI, a real ferroelectric, was in our tests."}, "notes": ["The values leave out spin–orbit coupling."], "structure": {"cell": {"a": 23.836, "b": 5.436, "c": 5.458}, "sites": [["Bi", "8d", 0.1963, 0.2282, 0.1342], ["W", "8d", 0.0764, 0.2543, 0.6666], ["O", "4c", 0, 0.6911, 0.25], ["O", "8d", 0.0655, 0.0424, 0.4254], ["O", "8d", 0.0879, 0.4694, 0.9937], ["O", "8d", 0.1515, 0.1809, 0.7268], ["O", "8d", 0.2498, 0.012, 0.4141]], "relaxed_in": "r²SCAN", "starting_structure": "a measured one from the Crystallography Open Database"}, "values": {"spontaneous_polarisation_μC_per_cm2": 0}, "ground_state": {"method": "r²SCAN", "program": "dft", "energy_above_hull_meV_per_atom": 0, "magnetic_order": "none"}, "notes_on_the_results": {"notes": ["The polar starting structure relaxes into one that isn't polar, and so has nothing to reverse.", "The remaining notes are on the crystal's structure and ground state.", "The crystal's relaxation began in space group Pna2_1 with 52 atoms in the primitive cell, and ended within 0.03 Å of the higher symmetry of space group Pbcn.", "Without spin–orbit coupling, a wide gap in r²SCAN of an oxide of Bi is typically within about 10% of the measured edge of absorption."]}}